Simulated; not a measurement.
{"formula": "Rb2OSeCl4", "space_group": "Cmcm", "property": "orbital make-up of the electronic states", "method": {"name": "r²SCAN+rVV10, with Löwdin's projections of the states", "program": "our DFT code", "known_error": "In our tests on 61 crystals, our DFT code and VASP agreed within 0.05 eV on a centre and 1 point on a share nine times in ten, but another choice of orbitals often changes a share by 10 to 60% of itself, and typically moves a centre by 0.1 eV, or by 0.3 for an early metal's d and 0.7 for a metal's p."}, "notes": ["Our DFT code projects the states on free atoms' orbitals, made orthogonal by Löwdin's method, and our own script averages over energy, so counts and shares are approximate.", "A shell's centre is the mean energy of the middle 80% of its filled states, over all its element's atoms, and its marks are the means around their 10% and 90% points. Its count includes its share of the bonds, so a formally empty shell has one too.", "What a shell has below the lowest energy that is counted, as in the 2s bands of N, O and F, is left out, so its count can be short.", "Energies are from the valence-band top, and states are counted down to −12 eV, or −17 for Rb 4p. A shell may have gaps between its marks, so its centre is a mean and needn't be a level. Weight in a distant band can pull a mark far out, and the centre too.", "The shares of the highest filled and the lowest empty state are means over any states that are degenerate with them. Those within 0.3 eV can differ, since a flatter band nearby can outweigh that state.", "The rest of the states lies in shells that aren't named, such as most elements' outer s, or in no orbital, as between the atoms. Most metals' empty p shells aren't projected on, so their neighbours' counts and shares take in part of that weight.", "These states are calculated without spin–orbit coupling, which would split Rb 4p and Se 4p.", "The remaining notes are on the crystal's structure and ground state.", "The gap of a halide in r²SCAN+rVV10 is typically 25 to 35% too narrow, by our tests."], "structure": {"cell": {"a": 7.279, "b": 15.003, "c": 8.164}, "sites": [["Rb", "4c", 0, 0.033, 0.25], ["Rb", "4c", 0, 0.7314, 0.25], ["O", "4c", 0, 0.2489, 0.25], ["Se", "4c", 0, 0.3558, 0.25], ["Cl", "16h", 0.2442, 0.3774, 0.0369]], "relaxed_in": "r²SCAN+rVV10", "starting_structure": "a calculated one, made by putting other elements into a structure from the Materials Project or the Crystallography Open Database and relaxing it with the learned potential PET-OMat"}, "values": {"filled_shells": {"Rb 4p": {"electrons_per_atom": 6.0, "centre_eV": -8.61, "lower_mark_eV": -8.8, "upper_mark_eV": -8.4}, "O 2p": {"electrons_per_atom": 4.7, "centre_eV": -2.59, "lower_mark_eV": -4.8, "upper_mark_eV": -0.7}, "Se 4p": {"electrons_per_atom": 2.3, "centre_eV": -4.59, "lower_mark_eV": -5.2, "upper_mark_eV": -3.2}, "Cl 3p": {"electrons_per_atom": 5.5, "centre_eV": -1.12, "lower_mark_eV": -3.0, "upper_mark_eV": -0.3}}, "shares_within_0.3_eV_of_the_valence_band_top_percent": {"Cl 3p": 83, "O 2p": 4, "Se 4p": 4, "the rest": 9}, "shares_within_0.3_eV_of_the_conduction_band_bottom_percent": {"Se 4p": 48, "Cl 3p": 31, "O 2p": 11, "the rest": 10}, "shares_of_the_highest_filled_state_percent": {"Cl 3p": 82, "Se 4p": 4, "O 2p": 4, "the rest": 10}, "shares_of_the_lowest_empty_state_percent": {"Se 4p": 50, "Cl 3p": 31, "O 2p": 11, "the rest": 9}}, "ground_state": {"method": "r²SCAN+rVV10", "program": "our DFT code", "energy_above_hull_meV_per_atom": 20, "magnetic_order": "none"}, "notes_on_the_results": {"notes": ["The highest energy at which Rb 4p holds most of the states is −8.38 eV, and the next band begins 3.55 eV above that."]}, "run_times": {"this_property": ["Our DFT code, r²SCAN+rVV10 single point with density of states (16 atoms, 48 k-points, 567-point k-mesh for the density of states): 58 s on 16 vCPUs (Intel Xeon)."]}}